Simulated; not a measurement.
{"step": "TiF4* + SiCl3* → TiF3* + SiCl3F*", "face": "C49-TiSi₂(021)", "about": "Part of a network of reactions for the thermal atomic layer deposition of TiSi2 on itself. The slab was cut from the crystal at rev-vdW-DF2's lattice (a = 3.537, b = 13.585, c = 3.572 Å), and is 8.6 Å thick, with its lowest 56% of atoms held and Si outermost. In rev-vdW-DF2 it had the lowest surface energy, by only 0.1%, of 34 endings of 9 low-index faces that aren't polar, each in its smallest cell, at chemical potentials midway between those of the film's equilibria with its two neighbouring solids. In rev-vdW-DF2's tests of this slab with Cl, CO and an adatom, a finer k-mesh than the energies' moved an energy of adsorption by up to 0.010 eV (0.7%), a wider cell (where the site was the same) by 0.01 eV (0.8%), and more held layers by 0.04 eV (3.3%), where the percentages are of those energies' mean size. By rev-vdW-DF2's static energies this ending would take up more Si even at the film's Si-poor limit, so a lone fragment here binds to a face that would probably be partly covered. The solid TiSi2 of a cycle's reactions is the usual form, against which this one's static energy is -0.015 eV an atom in rev-vdW-DF2. The film is taken to be this form of the crystal, though it may grow in another, or be amorphous.", "method": "Plane-wave PAW DFT in our DFT code. rev-vdW-DF2 made the structures and vibrations, from starts that learned potentials proposed, and r²SCAN+rVV10, optB88-vdW and RPBE are single points on those structures. optB88-vdW is close kin to rev-vdW-DF2, so their agreement shows little, and RPBE has no dispersion, so it binds large fragments too weakly. A star marks what is adsorbed. Each fragment is alone in its cell on a clean face, where a film that grows is crowded and rough. Energies are electronic, with no zero-point energy unless they say so. The slab is Ti30Si60, with its lowest 50 atoms held, in a cell of 1.36 nm² by 27.5 Å, with a dipole correction. Its k-mesh is 2×2 shifted for structures and 3×3 for energies, which are extrapolated from a Gaussian smearing of 0.2 eV. Each energy had a search for lower electronic states. rev-vdW-DF2's also tested for a magnet, and the other methods have spin only where it found one. Wavenumbers are with the slab held still, so by the reduced mass the stretch of a bond to one of its atoms is too low, by up to about half where that atom is much the lighter. Reactants and products are each at their lowest found, and apart, from runs that aren't among those timed here. For a metal complex that any cycle doses, a whole silane, H2, O2, O3 and N2O, that is only among the forms in which it lands from the gas. Atoms count as bonded within 1.22 times the sum of their covalent radii plus 0.1 Å, and hollows of different stacking aren't told apart.", "search": "The learned potential PET-MAD began 36 scans and 80 guesses with the bonds half made, and refined the lowest. Another learned potential climbed from 32 copies of the lowest tops. DFT tried 2 of the lowest paths, and a lower one may exist. Moves between sites and conformers are taken to be faster than the step. One calculator jumped between all these structures, which is the likely cause of any warning on its trajectory's energy.", "known_errors": ["Against 15 barriers of small molecules on Ru, Rh, Ir and NiAl, derived from measurements (three are those of functionals that match molecular beams, one of them RPBE), the mean absolute error was 0.41 eV (46% of the mean size) in rev-vdW-DF2, 0.50 (55%) in r²SCAN+rVV10, 0.35 (39%) in optB88-vdW and 0.16 (18%) in RPBE. On average rev-vdW-DF2 put the 7 from the gas 0.56 eV (77%) too low, the 5 splittings on the surface 0.29 eV (31%) too low and the 3 recombinations 0.28 eV (22%) too high. In rev-vdW-DF2, 29 differences between them of over 0.2 eV (0.87 on average) were 58% off, and 86% had the right sign. So rev-vdW-DF2 missed our pass mark (0.2 eV and 25%, with differences under 50% off and 85% right in sign). RPBE met it. Trends between faces are barely tested. No measured case had a halogen, a precursor or a large ligand, or was on Mo or a silicide.", "In all 26 whole reactions that were checked against tabulated enthalpies (of metal halides, carbonyls and RuO₄), all four methods put the way from the gaseous precursor to the film too far uphill, by a mean 1.6 to 1.9 eV a molecule (47% to 57% of the mean size). Their spread doesn't show this error, and how it's shared among the steps is unknown.", "A random 162 steps were searched again on PET-MAD alone, about three times as hard and from another seed. In rev-vdW-DF2 its top was over 0.1 eV lower (about 14% of a typical barrier) in 24, and that much higher in 11. Only 10 of the lower ones were converged saddles that lead to the products, and those were at most 0.5 eV lower.", "As a test of the program alone, VASP made r²SCAN+rVV10 single points on the same structures for 1099 steps of smaller fragments without spin. Its barriers differed from our DFT code's by a mean 0.004 eV (0.6% of their mean size), and by at most 0.03."], "outcome": "The top is a saddle that was converged on DFT's forces, with a negative curvature along its mode. DFT relaxations from its two sides gave the structures before and after it. Those could stop at 0.05 eV/Å, so either may be a shelf and no true minimum. It's the highest point of a path of several stages, not all of which DFT followed.", "top_above_the_reactants_eV": {"r²SCAN+rVV10": 0.72, "optB88-vdW": 0.67, "RPBE": 1.16}, "reaction_energy_eV": {"rev-vdW-DF2": -0.35, "r²SCAN+rVV10": -0.57, "optB88-vdW": -0.38, "RPBE": 0.02, "range": "0.59 eV, 179% of their mean size (0.22 eV without RPBE)", "signs": "too near zero to tell"}, "rates": {"about": "By transition-state theory, at kT/h over the highest in free energy of the top and the two sides, with no tunnelling, diffusion or count of equivalent paths. Where two fragments meet, a constant is per site, and is to be multiplied by both coverages. The adsorbate's atoms vibrate harmonically on a rigid slab, with imaginary modes and those under 50 cm⁻¹ raised to that, which understates the entropy of what is loosely bound.", "°C": [200, 300, 400], "forward": {"rev-vdW-DF2_zero_point_change_to_the_top_eV": -0.02, "rev-vdW-DF2_prefactor_over_the_top_at_300_°C_per_s": "2.4e+11", "log10_rate_constant_per_s": {"rev-vdW-DF2": [4.3, 5.5, 6.4], "r²SCAN+rVV10": [3.8, 5.2, 6.1], "optB88-vdW": [4.4, 5.7, 6.5], "RPBE": [-0.8, 1.3, 2.8], "range": [5.2, 4.4, 3.7], "range_without_RPBE": [0.6, 0.5, 0.4]}}, "backward": {"rev-vdW-DF2_zero_point_change_to_the_top_eV": -0.05, "rev-vdW-DF2_prefactor_over_the_top_at_300_°C_per_s": "1.3e+13", "log10_rate_constant_per_s": {"rev-vdW-DF2": [2.5, 4.4, 5.8], "r²SCAN+rVV10": [-0.2, 2.2, 3.9], "optB88-vdW": [2.4, 4.4, 5.7], "RPBE": [1.4, 3.5, 5.0], "range": [2.7, 2.2, 1.9], "range_without_RPBE": [2.7, 2.2, 1.9]}}}, "in_rev-vdW-DF2": {"apart": {"TiF4*": "no bond to the slab", "SiCl3*": "Si to 1 Si", "TiF3*": "Ti to 3 Si and 2 Ti; F to 1 Ti (×2)", "SiCl3F*": "no bond to the slab"}, "along_the_path": {"before": {"eV_against_the_top_on_the_structures_mesh": -0.67, "parting_Ti1–F5_Å": 1.76, "forming_F5–Si7_Å": 5.84, "bonded": "Si to 1 Si"}, "top": {"eV_against_the_top_on_the_structures_mesh": 0.0, "parting_Ti1–F5_Å": 1.97, "forming_F5–Si7_Å": 2.17, "bonded": "Ti to 1 Si; Si to 1 Si; Cl to 1 Ti"}, "after": {"eV_against_the_top_on_the_structures_mesh": -0.08, "parting_Ti1–F5_Å": 2.26, "forming_F5–Si7_Å": 1.72, "bonded": "Ti to 1 Si; Si to 1 Si; Cl to 1 Ti"}}, "at_the_top": {"bonds_to_the_slab_Å": {"Ti1–Si(s)": [2.74], "Si7–Si(s)": [2.35], "Cl8–Ti(s)": [2.65]}, "own_bonds_Å": {"Ti1–F2": 1.77, "Ti1–F3": 1.77, "Ti1–F4": 1.79, "Ti1–F5": 1.97, "F5–Si7": 2.17, "Cl6–Si7": 2.06, "Si7–Cl8": 2.23, "Si7–Cl9": 2.06}, "bader_charge_e": -0.58, "bader_charges_e": {"Ti1": 2.19, "F2": -0.59, "F3": -0.6, "F4": -0.63, "F5": -0.79, "Cl6": -0.71, "Si7": 1.96, "Cl8": -0.71, "Cl9": -0.71}, "work_function_eV": {"clean": 4.95, "with_it": 5.62}, "d_band_centre_of_the_bonded_atoms_when_clean_eV": 1.01, "largest_move_of_a_slab_atom_Å": 0.26, "wavenumbers_cm-1": "110i 13 28 38 49 62 77 79 87 110 127 137 153 177 194 210 231 234 249 268 301 400 515 557 665 689 746", "structure_Å": "Ti1 0.00 0.00 2.63; F2 0.33 1.38 3.68; F3 0.41 -1.59 3.29; F4 -1.79 0.00 2.77; F5 1.72 0.21 1.69; Cl6 4.04 -0.73 3.27; Si7 3.82 0.76 1.87; Cl8 5.93 1.45 1.65; Cl9 3.12 2.51 2.72; Si(s) -0.89 -0.03 0.05; Si(s) 3.92 0.12 -0.39; Ti(s) 5.83 2.17 -0.89"}}, "notes": ["TiF4* is taken as it lands from the gas, with no full bond from its Ti to the slab. A form with one may be much lower, and may be the one in which it lands on another face.", "SiCl3F* is taken as it lands from the gas, with no full bond from its Si to the slab. A form with one may be much lower, and may be the one in which it lands on another face."], "doubts": ["Some of these results are doubtful; see the notes after them."], "notes_on_the_results": {"doubts": ["TiF3* moves an atom of the slab by 1.23 Å, so it doesn't simply lie on the face as that was cut."]}, "run_times": ["a search for a fragment's poses with the learned potential PET-MAD (95 atoms): 435 s on 16 vCPUs (AMD EPYC).", "a search for a step's saddles with the learned potential PET-MAD (99 atoms): 3,794 s on 16 vCPUs (Intel Xeon).", "rev-vdW-DF2 search for a saddle and its ends in our DFT code, with the learned potential PET-MAD choosing the steps (99 atoms): 4,194 s on 16 vCPUs (AMD EPYC).", "rev-vdW-DF2 relaxation of a slab in our DFT code (90 atoms): 52 s on 16 vCPUs (Intel Xeon).", "rev-vdW-DF2 single point on a slab in our DFT code, with a search for lower electronic states, 3 runs (90 to 99 atoms): 22 to 709 s each on 16 vCPUs (AMD EPYC).", "r²SCAN+rVV10 single point on a slab in our DFT code, with a search for lower electronic states, 2 runs (90 to 99 atoms): 124 to 417 s each on 16 vCPUs (AMD EPYC, Intel Xeon).", "optB88-vdW single point on a slab in our DFT code, with a search for lower electronic states, 2 runs (90 to 99 atoms): 64 to 68 s each on 16 vCPUs (AMD EPYC, Intel Xeon).", "RPBE single point on a slab in our DFT code, with a search for lower electronic states, 2 runs (90 to 99 atoms): 38 to 64 s each on 16 vCPUs (AMD EPYC).", "searches for saddles and their ends with a learned potential, and not DFT (99 atoms): 28 s on one shared H100.", "rev-vdW-DF2 force constants of an adsorbate by finite differences in our DFT code, 2 runs (99 atoms): 536 to 898 s each on 16 vCPUs (AMD EPYC, Intel Xeon)."]}